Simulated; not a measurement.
{"title": "HCl breaking the Si–Ge back bond of (*Ge)(*Si)SiCl₂, on Si₀.₅Ge₀.₅(100)-(2×1), with one Cl on each dimer atom (after 1 Cl₂)", "sort": "cleavage of a back bond", "process": "chemical etching, by neutral molecules or atoms in a vacuum, with no ions, light or solvent", "equation": "(*Ge)(*Si)SiCl₂ + HCl(g) → (*Si)SiCl₃ + *GeH", "notation": "A star marks an atom that is bound to the rest of the solid, a dot a dangling bond, and (g) one molecule or atom in the gas.", "surface": "Si₀.₅Ge₀.₅(100)-(2×1), with one Cl on each dimer atom. The surface had already been through (*Ge)(*GeCl)(*Si)SiCl + Cl₂(g) → (*Ge)(*Si)SiCl₂ + *GeCl₂. Each earlier step gave the lowest such product that a search found, whatever its barrier.", "molecules": ["HCl, hydrogen chloride"], "series": [{"series": "A molecule breaks one of a surface atom's bonds (the proton's relay: none; the surface: Si₀.₅Ge₀.₅(100)-(2×1), with one Cl on each dimer atom; the site: 1; the bond: to *Ge (a back bond); the atom's end groups: Cl₂; the atom's bonds to the solid: 2; the earlier steps: 1 × Cl₂)", "what_changes": "the etchant", "here": "HCl"}, {"series": "A molecule breaks one of a surface atom's bonds (the etchant: HCl; the proton's relay: none; the surface: Si₀.₅Ge₀.₅(100)-(2×1), with one Cl on each dimer atom; the site: 1; the atom's end groups: Cl₂; the atom's bonds to the solid: 2; the earlier steps: 1 × Cl₂; the kind of bond: one to the solid)", "what_changes": "the bond", "here": "to *Ge (a back bond)"}, {"series": "A molecule breaks one of a surface atom's bonds (the etchant: HCl; the proton's relay: none; the atom's end groups: Cl₂; the atom's bonds to the solid: 2; the earlier steps: 1 × Cl₂; the kind of bond: one to the solid)", "what_changes": "the surface and its site, and where an atom has unlike bonds the one that breaks", "here": "Si₀.₅Ge₀.₅(100)-(2×1), with one Cl on each dimer atom; site 1; (*Ge)(*Si)SiCl₂; bond to *Ge (a back bond)"}, {"series": "A molecule breaks one of a surface atom's bonds (the etchant: HCl; the proton's relay: none; the surface: Si₀.₅Ge₀.₅(100)-(2×1), with one Cl on each dimer atom; the site: 1; the atom's end groups at first: Cl; the kind of bond: one to the solid; the earlier steps' gas: Cl₂)", "what_changes": "the number of earlier steps on that atom, and where an atom has unlike bonds the one that breaks", "here": "1, (*Ge)(*Si)SiCl₂, bond to *Ge (a back bond)"}, {"series": "A molecule breaks one of a surface atom's bonds (the etchant: HX; the proton's relay: none; the surface: Si₀.₅Ge₀.₅(100)-(2×1), with one X on each dimer atom; the site: atom 49, (*Ge)(*Si)SiX₂; the bond: to *Ge (a back bond); the atom's end groups: X₂; the atom's bonds to the solid: 2; the earlier steps: 1 × X₂)", "what_changes": "the halogen X", "here": "Cl"}], "method": {"slab": "The slab was cut from the bulk crystal, with 7 atomic layers and an H-capped back. The lowest 2 layers and their H are held. For this record DFT relaxed all but the 32 held atoms of the slab's 82 (Ge₂₈Si₂₈H₁₆Cl₁₀), in a periodic cell of 11.07 by 11.07 Å at 90° (1.22 nm²) that is 27.5 Å high.", "dft": "Plane-wave PAW DFT, with a cutoff of 510 eV (around which the plane waves fade out), a 2×2 mesh of k-points shifted from Γ by 0.5 and 0.5 of a step, Gaussian smearing of 0.01 eV and a dipole correction. Each gas is one molecule in a box, at the same cutoff. Structures were converged on r²SCAN+rVV10's own forces, to 0.03 eV/Å unless a doubt says otherwise, by our optimiser, in which a learned potential only chooses the next point. Each energy is then a single point with a search for lower electronic states, magnetic ones included. The values in HSE06-D3(BJ), rev-vdW-DF2, RPBE and ωB97M-V are such single points on r²SCAN+rVV10's structures, and not those methods' own minima or saddles. RPBE has no dispersion term, so can put a state that dispersion binds, as it does a large adsorbed molecule, far too high.", "search": "Paths were searched with the potential PET-MAD (PET-MAD-S 1.6, learned from r²SCAN without spin), with D3(BJ) added. From 1 choice of reacting atoms it relaxed 96 poses with the bonds half made, tried to climb from 2 of them to saddles, and drove the bonds from 10 other starts, and found 8 paths, repeats included. 5 of the lowest paths were then tried in DFT. Each saddle has a negative curvature in DFT, and was followed down on both sides. A lower path, or another reaction altogether, may exist. Any barrier between the gas and the path's start wasn't searched for in DFT. Beside those counts, a second search from 21 new starts, with another learned potential, offered DFT two further paths. The lowest product was also sought by a second search, from new starts. ", "zero_point_terms": "They are harmonic, from the vibrations of 11 atoms at and around the reacting bonds, with all the others held.", "warnings": "The optimiser's points go through the program's interface for dynamics, which can warn of a trajectory's energy whenever the search jumps to an unrelated structure. A real change of electronic state at a given structure shows against its single point, and is then listed as a doubt."}, "known_errors": ["Where 17 saddles from the same search were set against experiments, mostly for small molecules on silicon and metals, r²SCAN+rVV10's energy from the gas was off by 0.38 eV on average (70% of their mean size), and too low in 16. Against seven measured activation energies of eliminations from silanes, halodisilanes and germanes in the gas, r²SCAN+rVV10 with zero-point terms was off by 0.18 eV on average (8%), and missed our mark on the changes between like reactions (0.28 eV off, or about 100% of their mean size). On those molecules ωB97M-V (7%) and CCSD(T) (5%) met our marks. The highest step of one atom's removal didn't predict the measured activation energies of eight whole etches of Si and SiO₂, and missed our mark. Three of those, all by halogens or their atoms, had a stage for which no path to a stable product was found, and the other five were off by 0.8 eV on average (about 80%).", "In a random 44 steps with a whole barrier, a harder search from another seed moved that by a mean 0.04 eV (3%), and lowered no highest saddle by over 0.05 eV, but in two it found only a barrier 0.3 or 0.5 eV (5 or 48%) higher. Of eight with a partial or stray path, it lowered one by 1.05 eV (75% of those barriers' mean). Of 11 with no barrier, it gave a saddle in one. ", "Energies are electronic ones, extrapolated to no smearing, with no zero-point, thermal or entropy terms and no spin–orbit coupling. They hold for this slab and coverage, and the slab's size wasn't varied for this case.", "A surface that earlier steps prepared may not be in its lowest form. "], "doubts": ["The alloy is one random arrangement, with each layer half Ge and every dimer Si–Ge, whereas Ge gathers at a real face.", "Some of these results are doubtful; see the notes after them."], "reacting_bonds": {"mechanism_searched": "The reacting Si atom gains Cl, and the Ge atom from which it parts gains H.", "site_and_mechanism": "directly", "bonds_to_form": ["Si49–Cl83", "Ge41–H84"], "bonds_to_break": ["Cl83–H84", "Si49–Ge41"]}, "outcome": "Two saddles were found on the path. On the way other bonds change, and later change back (in intermediate 1, Cl80–H84 formed). A proton is held on the way by the surface's own Cl, so the surface helps this path as a base or a relay would. ", "values": [{"quantity": "barrier", "definition": "The energy of saddle 2 less that of the adsorbed complex. It's the path's largest rise from a minimum to a later saddle. The path itself starts 0.10 eV above the latter, and no barrier between those two was calculated.", "eV": {"r²SCAN+rVV10": 1.5, "HSE06-D3(BJ)": 1.55, "rev-vdW-DF2": 1.44, "RPBE": 1.92, "ωB97M-V": 1.44}, "agreement": "The slab's 4 methods with dispersion span 0.11 eV, or 7% of r²SCAN+rVV10's value.", "zero_point_term_to_add_eV": {"r²SCAN+rVV10": -0.04}}, {"quantity": "saddle's energy from the gas", "definition": "The energy of saddle 2 less that of the reactants apart. It's negative where the saddle lies below the gas's level.", "eV": {"r²SCAN+rVV10": 1.31, "HSE06-D3(BJ)": 1.36, "rev-vdW-DF2": 1.28, "RPBE": 1.98, "ωB97M-V": 1.26}, "agreement": "The slab's 4 methods with dispersion agree on the sign, and span 0.10 eV, or 8% of r²SCAN+rVV10's value. RPBE, without dispersion, has the same sign as r²SCAN+rVV10.", "zero_point_term_to_add_eV": {"r²SCAN+rVV10": 0.0}}, {"quantity": "reverse barrier", "definition": "The energy of saddle 2 less that of the path's end. It's the largest such rise on the way back from the path's end.", "eV": {"r²SCAN+rVV10": 2.0, "HSE06-D3(BJ)": 1.97, "rev-vdW-DF2": 1.68, "RPBE": 1.69, "ωB97M-V": 2.17}, "agreement": "The slab's 4 methods with dispersion span 0.49 eV, or 24% of r²SCAN+rVV10's value.", "zero_point_term_to_add_eV": {"r²SCAN+rVV10": -0.07}}, {"quantity": "largest rise", "definition": "Each method's own largest rise from one state to a later one, between the reactants and the products, among the states that it calculated. In r²SCAN+rVV10 it's from the adsorbed complex to saddle 2.", "eV": {"r²SCAN+rVV10": 1.5, "HSE06-D3(BJ)": 1.55, "rev-vdW-DF2": 1.44, "RPBE": 1.98, "ωB97M-V": 1.44}, "agreement": "The slab's 4 methods with dispersion span 0.11 eV, or 7% of r²SCAN+rVV10's value.", "zero_point_term_to_add_eV": {"r²SCAN+rVV10": -0.04}}, {"quantity": "adsorption energy", "definition": "The energy of the adsorbed complex less that of the reactants apart. It's negative where the gas binds, before it reacts. Only places near the reacting sites were searched.", "eV": {"r²SCAN+rVV10": -0.18, "HSE06-D3(BJ)": -0.19, "rev-vdW-DF2": -0.16, "RPBE": 0.06, "ωB97M-V": -0.18}, "agreement": "The slab's 4 methods with dispersion agree on the sign, and span 0.03 eV, or 17% of r²SCAN+rVV10's value. RPBE, without dispersion, has the opposite sign to r²SCAN+rVV10.", "zero_point_term_to_add_eV": {"r²SCAN+rVV10": 0.03}}, {"quantity": "reaction energy", "definition": "The energy of the path's end less that of the reactants apart. It's negative where the step releases energy. The product is the minimum in which this path ends, and may not be the lowest.", "eV": {"r²SCAN+rVV10": -0.69, "HSE06-D3(BJ)": -0.61, "rev-vdW-DF2": -0.4, "RPBE": 0.29, "ωB97M-V": -0.91}, "agreement": "The slab's 4 methods with dispersion agree on the sign, and span 0.51 eV, or 74% of r²SCAN+rVV10's value. RPBE, without dispersion, has the opposite sign to r²SCAN+rVV10.", "zero_point_term_to_add_eV": {"r²SCAN+rVV10": 0.06}}], "rate_constants": {"about": "log₁₀ of rates in s⁻¹ over one saddle at one site, by harmonic transition-state theory. Each takes its method's energies, and r²SCAN+rVV10's quantum vibrations of the atoms that the zero-point terms cover, with those under 50 cm⁻¹ raised to that. The spread is that of the methods with dispersion. It isn't the whole error, since tunnelling, other paths, anharmonic motion and the other atoms' entropy are left out. None is given where a barrier is too low for the theory, or from a molecule that the method binds by under 3kT. They haven't been checked against measurements, and aren't rates of growth or etching.", "tables": [{"of": "From the gas over saddle 2. It's for a free site and an ideal gas at 1 Torr, and holds while adsorbed molecules mostly desorb again. None is given where they would mostly fill the site.", "rates": [{"celsius": 25, "log10_per_second": {"r²SCAN+rVV10": -19.5, "HSE06-D3(BJ)": -20.3, "rev-vdW-DF2": -19.0, "RPBE": -30.8, "ωB97M-V": -18.7}, "spread_in_decades": 1.6}, {"celsius": 250, "log10_per_second": {"r²SCAN+rVV10": -9.9, "HSE06-D3(BJ)": -10.4, "rev-vdW-DF2": -9.6, "RPBE": -16.4, "ωB97M-V": -9.5}, "spread_in_decades": 0.9}, {"celsius": 600, "log10_per_second": {"r²SCAN+rVV10": -4.7, "HSE06-D3(BJ)": -5.0, "rev-vdW-DF2": -4.5, "RPBE": -8.6, "ωB97M-V": -4.4}, "spread_in_decades": 0.6}]}, {"of": "From the adsorbed complex over saddle 2. The molecule can desorb instead, so this doesn't rank gases by how readily they react.", "rates": [{"celsius": 25, "log10_per_second": {"r²SCAN+rVV10": -13.2, "HSE06-D3(BJ)": -14.1, "rev-vdW-DF2": -12.3, "RPBE": null, "ωB97M-V": -12.3}, "spread_in_decades": 1.8}, {"celsius": 250, "log10_per_second": {"r²SCAN+rVV10": -2.6, "HSE06-D3(BJ)": -3.2, "rev-vdW-DF2": null, "RPBE": null, "ωB97M-V": -2.1}}]}, {"of": "Backwards from the path's end over saddle 2.", "rates": [{"celsius": 25, "log10_per_second": {"r²SCAN+rVV10": -19.5, "HSE06-D3(BJ)": -19.0, "rev-vdW-DF2": -14.1, "RPBE": -14.2, "ωB97M-V": -22.5}, "spread_in_decades": 8.4}, {"celsius": 250, "log10_per_second": {"r²SCAN+rVV10": -5.1, "HSE06-D3(BJ)": -4.8, "rev-vdW-DF2": -2.0, "RPBE": -2.1, "ωB97M-V": -6.8}, "spread_in_decades": 4.8}, {"celsius": 600, "log10_per_second": {"r²SCAN+rVV10": 2.5, "HSE06-D3(BJ)": 2.7, "rev-vdW-DF2": 4.4, "RPBE": 4.4, "ωB97M-V": 1.5}, "spread_in_decades": 2.9}]}]}, "notes": ["A separate search over sites and conformers found no product of this equation alone that lies more than 0.05 eV below this path's.", "HSE06-D3(BJ)'s values are less sure, since the program warned of saddle 1 (dispersion reference change)."], "states": {"about": "All of these are r²SCAN+rVV10's, unless a key names another method. An atom's number is its place in the cell, and a bonded neighbour is any atom within about 1.3 times the sum of the covalent radii, which at a saddle can be a mere contact. Energies count from the surface before the step, with any arriving gas far away. An imaginary wavenumber is from DFT's curvature along a direction that the optimiser's model gave, so its size is a lower limit. Stiff vibrations are the harmonic ones above 1300 cm⁻¹, of the atoms around the reacting bonds alone. Bader's charges are left out where their basins were doubtful, and on a slab with covalent bonds between like atoms, where their signs can mislead. Löwdin's are on another scale, and are too positive by the electrons that their orbitals miss, as their mean shows. A slab's gap and edges are those of the whole thin slab at its k-points, surface states and underside included, so they aren't the material's own. Those points omit Γ, so they can overstate even the slab's gap, and serve only to compare states. Where a molecule has no bound empty level, its LUMO is a state of its box. The dipole is the whole cell's, and is positive where its positive end is on top.", "in_order": [{"state": "the surface before the step", "is": "a minimum", "lengths_Å": {"Si49–Ge41": 2.37}, "bonded_neighbours_Å": {"Ge41": "Si49 2.37, Ge33 2.41, Ge36 2.41, Ge56 2.43", "Si49": "Cl73 2.04, Cl81 2.06, Si42 2.34, Ge41 2.37"}, "loewdin_charges_e": {"Ge41": -0.05, "Si49": 0.67, "mean of all atoms": 0.04}, "gap_eV": {"r²SCAN+rVV10": 1.39, "HSE06-D3(BJ)": 1.81}, "band_edges_from_the_vacuum_eV": {"r²SCAN+rVV10": {"highest_filled": -6.28, "lowest_empty": -4.89}, "HSE06-D3(BJ)": {"highest_filled": -6.56, "lowest_empty": -4.75}}, "dipole_e_Å": -0.89}, {"state": "the arriving gas", "is": "a molecule of HCl", "lengths_Å": {"Cl83–H84": 1.28}, "stiff_vibrations_per_cm": [2972], "bonded_neighbours_Å": {"Cl83": "H84 1.28", "H84": "Cl83 1.28"}, "loewdin_charges_e": {"Cl83": -0.19, "H84": 0.28, "mean of all atoms": 0.05}, "homo_lumo_gap_eV": {"r²SCAN+rVV10": 7.77, "HSE06-D3(BJ)": 8.29}}, {"state": "the adsorbed complex", "is": "a minimum off the path, the lowest that was found with the gas whole, which may lie at another site", "energy_eV": -0.18, "lengths_Å": {"Cl83–H84": 1.29, "H84–Cl78": 2.48, "H84–Cl73": 2.98}, "stiff_vibrations_per_cm": [2863], "bonded_neighbours_Å": {"Cl73": "Si49 2.04", "Cl78": "Ge54 2.19", "Cl83": "H84 1.29", "H84": "Cl83 1.29"}, "loewdin_charges_e": {"Cl73": -0.17, "Cl78": -0.22, "Cl83": -0.2, "H84": 0.25, "mean of all atoms": 0.04}, "gap_eV": {"r²SCAN+rVV10": 1.4, "HSE06-D3(BJ)": 1.82}, "dipole_e_Å": -1.07}, {"state": "the path's start", "is": "a minimum", "energy_eV": -0.08, "lengths_Å": {"Si49–Cl83": 4.43, "Ge41–H84": 4.56, "Cl83–H84": 1.29, "Si49–Ge41": 2.45}}, {"state": "saddle 1", "is": "a saddle", "energy_eV": 0.9, "lengths_Å": {"Si49–Cl83": 2.19, "Ge41–H84": 3.29, "Cl83–H84": 1.88, "Si49–Ge41": 2.96}, "angles_deg": {"H84–Cl83–Si49": 126, "Ge41–Si49–Cl83": 80, "Cl83–H84–Ge41": 76, "Si49–Ge41–H84": 71}, "imaginary_wavenumber_per_cm": 72, "stiff_vibrations_per_cm": [1919], "bonded_neighbours_Å": {"Ge41": "Ge56 2.46, Ge33 2.47, Ge36 2.51, Si49 2.96", "Si49": "Cl73 2.08, Cl81 2.08, Cl83 2.19, Si42 2.40, Ge41 2.96", "Cl83": "Si49 2.19", "H84": "Cl80 1.36"}, "loewdin_charges_e": {"Ge41": -0.11, "Si49": 0.8, "Cl83": -0.18, "H84": 0.23, "mean of all atoms": 0.04}, "gap_eV": {"r²SCAN+rVV10": 1.29, "HSE06-D3(BJ)": 1.66}, "dipole_e_Å": -0.66, "other_bonds_since_the_reactants": "Cl80–H84 formed"}, {"state": "intermediate 1", "is": "a minimum", "energy_eV": 0.65, "lengths_Å": {"Si49–Cl83": 2.08, "Ge41–H84": 3.56, "Cl83–H84": 2.22, "Si49–Ge41": 3.63}, "other_bonds_since_the_reactants": "Cl80–H84 formed"}, {"state": "saddle 2", "is": "a saddle", "energy_eV": 1.31, "lengths_Å": {"Si49–Cl83": 2.32, "Ge41–H84": 2.52, "Cl83–H84": 1.34, "Si49–Ge41": 3.7}, "angles_deg": {"H84–Cl83–Si49": 103, "Ge41–Si49–Cl83": 67, "Cl83–H84–Ge41": 129, "Si49–Ge41–H84": 52}, "imaginary_wavenumber_per_cm": 561, "stiff_vibrations_per_cm": [2215], "bonded_neighbours_Å": {"Ge41": "Ge33 2.43, Ge36 2.46, Ge56 2.47", "Si49": "Cl81 2.04, Cl73 2.04, Cl83 2.32, Si42 2.39", "Cl83": "H84 1.34, Si49 2.32", "H84": "Cl83 1.34"}, "loewdin_charges_e": {"Ge41": -0.24, "Si49": 0.8, "Cl83": 0.12, "H84": 0.25, "mean of all atoms": 0.04}, "gap_eV": {"r²SCAN+rVV10": 1.28, "HSE06-D3(BJ)": 1.63}, "dipole_e_Å": -0.56}, {"state": "the path's end", "is": "a minimum", "energy_eV": -0.69, "lengths_Å": {"Si49–Cl83": 2.04, "Ge41–H84": 1.53, "Cl83–H84": 2.7, "Si49–Ge41": 4.08}, "stiff_vibrations_per_cm": [2080], "bonded_neighbours_Å": {"Ge41": "H84 1.53, Ge33 2.39, Ge36 2.40, Ge56 2.42", "Si49": "Cl83 2.04, Cl81 2.04, Cl73 2.05, Si42 2.40", "Cl83": "Si49 2.04", "H84": "Ge41 1.53"}, "loewdin_charges_e": {"Ge41": 0.1, "Si49": 0.88, "Cl83": -0.17, "H84": -0.05, "mean of all atoms": 0.04}, "gap_eV": {"r²SCAN+rVV10": 1.62, "HSE06-D3(BJ)": 2.04}, "dipole_e_Å": -0.87}]}, "structures": {"about": "Positions in Å of the reacting groups and the atoms that hold them, with the vacuum along +z. The minima and saddles are r²SCAN+rVV10's. The slab is periodic in its plane, so two bonded atoms may be printed a cell apart.", "the path's start": "Ge33 2.79 5.45 12.67; Ge36 5.63 2.75 12.48; Ge41 4.38 4.10 14.07; Si42 6.97 7.03 13.73; Si49 5.79 5.72 15.25; Ge56 3.32 2.16 15.14; Cl73 4.36 6.72 16.28; Cl80 2.67 2.55 17.18; Cl81 7.31 5.52 16.66; Cl83 4.67 4.74 19.43; H84 4.10 3.92 18.62", "saddle 1": "Ge33 2.77 5.41 12.57; Ge36 5.54 2.85 12.48; Ge41 4.42 4.40 14.11; Si42 7.01 6.94 13.96; Si49 5.92 6.17 15.96; Ge56 3.37 2.29 14.82; Cl73 5.47 8.16 16.35; Cl80 2.71 2.68 17.17; Cl81 7.56 5.86 17.22; Cl83 4.36 5.46 17.32; H84 3.48 3.81 17.21", "saddle 2": "Ge33 2.75 5.39 12.52; Ge36 5.51 2.87 12.41; Ge41 4.41 4.40 13.99; Si42 6.99 6.90 14.07; Si49 6.31 6.55 16.33; Ge56 3.31 2.38 14.88; Cl73 5.70 8.46 16.71; Cl80 2.71 2.85 16.97; Cl81 7.59 6.13 17.86; Cl83 4.37 5.68 17.27; H84 4.11 4.63 16.48", "the path's end": "Ge33 2.67 5.49 12.46; Ge36 5.57 2.75 12.31; Ge41 4.17 4.13 13.71; Si42 6.98 6.95 14.13; Si49 6.06 6.63 16.33; Ge56 3.26 2.32 15.04; Cl73 5.74 8.63 16.63; Cl80 2.64 2.85 17.04; Cl81 7.39 6.11 17.80; Cl83 4.26 5.77 16.74; H84 5.15 5.16 14.27"}, "notes_on_the_results": {"doubts": ["The layer is crowded, with a Cl of the reacting atom 3.00 Å from another atom's, and the energies include that strain or its relief."]}, "run_times": ["search for the lowest product with the learned potential PET-MAD and D3(BJ), 2 runs (82 to 84 atoms): 130 to 223 s each on 16 vCPUs (AMD EPYC).", "r²SCAN+rVV10 relaxation, with the learned potential PET-MAD choosing the steps, 12 runs (80 to 84 atoms): 36 to 217 s each on 16 vCPUs (AMD EPYC, AMD EPYC 9755, Intel Xeon).", "r²SCAN+rVV10 single point, with a search for lower electronic states, 19 runs (80 to 84 atoms): 72 to 256 s each on 16 vCPUs (AMD EPYC, AMD EPYC 9755, Intel Xeon, Intel Xeon Platinum 8259CL).", "r²SCAN+rVV10 relaxation of a molecule in the DFT code, with the learned potential PET-MAD choosing the steps, 2 runs (2 atoms): 10 to 11 s each on 8 vCPUs (AMD EPYC).", "r²SCAN+rVV10 single point of a molecule in the DFT code, with a search for lower electronic states, 2 runs (2 atoms): 13 to 14 s each on 8 vCPUs (AMD EPYC).", "relaxations with the learned potential PET-MAD and D3(BJ) (82 atoms): 105 s on 8 vCPUs (AMD EPYC).", "search for the step's paths with the learned potential PET-MAD and D3(BJ) (84 atoms): 1,240 s on 16 vCPUs (AMD EPYC).", "starts for a second search with the learned potential PET-MAD and D3(BJ) (84 atoms): 194 s on 8 vCPUs (AMD EPYC).", "searches for saddles and their ends with a learned potential, and not DFT (84 atoms): 45 s on one shared H100.", "single points on a second search's paths with the learned potential PET-MAD and D3(BJ) (84 atoms): 61 s on 4 vCPUs (AMD EPYC).", "r²SCAN+rVV10 search for saddles and their ends in the DFT code, with the learned potential PET-MAD choosing the steps (84 atoms): 1,479 s on 16 vCPUs (AMD EPYC).", "first guesses at the step's saddles with the learned potential PET-MAD and D3(BJ) (84 atoms): 174 s on 16 vCPUs (AMD EPYC).", "relaxations with a learned potential, and not DFT (84 atoms): 31 s on one shared H100.", "checks of the proposed structures with the learned potential PET-MAD and D3(BJ) (84 atoms): 21 s on 8 vCPUs (AMD EPYC).", "rev-vdW-DF2 single point, with a search for lower electronic states, 2 runs (82 to 84 atoms): 63 to 117 s each on 16 vCPUs (AMD EPYC, Intel Xeon).", "RPBE single point, with a search for lower electronic states, 2 runs (82 to 84 atoms): 52 to 72 s each on 16 vCPUs (AMD EPYC, Intel Xeon).", "HSE06-D3(BJ) single point, with a search for lower electronic states, 2 runs (82 to 84 atoms): 16 to 18 s each on one H200.", "ωB97M-V single point, with a search for lower electronic states, 2 runs (82 to 84 atoms): 43 to 44 s each on one H200.", "rev-vdW-DF2 single point of a molecule in the DFT code, with a search for lower electronic states (2 atoms): 8 s on 8 vCPUs (AMD EPYC).", "RPBE single point of a molecule in the DFT code, with a search for lower electronic states (2 atoms): 5 s on 8 vCPUs (AMD EPYC).", "HSE06-D3(BJ) single point of a molecule in the DFT code, with a search for lower electronic states (2 atoms): 11 s on 8 vCPUs (AMD EPYC).", "rev-vdW-DF2 single points on 3 structures in the DFT code, with a search for lower electronic states (84 atoms): 213 s on 16 vCPUs (AMD EPYC).", "RPBE single points on 3 structures in the DFT code, with a search for lower electronic states (84 atoms): 256 s on 16 vCPUs (AMD EPYC).", "HSE06-D3(BJ) single points on 3 structures in the DFT code, with a search for lower electronic states (84 atoms): 49 s on one H200.", "r²SCAN+rVV10 force constants by finite differences in the DFT code, 9 runs (82 to 84 atoms): 489 to 1,646 s each on 16 vCPUs (AMD EPYC, Intel Xeon).", "r²SCAN+rVV10 force constants by finite differences in the DFT code (2 atoms): 21 s on 8 vCPUs (AMD EPYC).", "r²SCAN+rVV10 search for a saddle and its ends in the DFT code, with the learned potential PET-MAD choosing the steps, 2 runs (84 atoms): 627 to 692 s each on 16 vCPUs (AMD EPYC 9755).", "ωB97M-V single point of a molecule in the DFT code, with a search for lower electronic states (2 atoms): 29 s on 8 vCPUs (AMD EPYC).", "rev-vdW-DF2 single points on 4 structures in the DFT code, with a search for lower electronic states (84 atoms): 260 s on 16 vCPUs (AMD EPYC).", "RPBE single points on 4 structures in the DFT code, with a search for lower electronic states (84 atoms): 248 s on 16 vCPUs (AMD EPYC).", "HSE06-D3(BJ) single points on 4 structures in the DFT code, with a search for lower electronic states (84 atoms): 87 s on one H100.", "ωB97M-V single points on 4 structures in the DFT code, with a search for lower electronic states (84 atoms): 203 s on one H100."]}